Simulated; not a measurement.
{"formula": "Y4N2S3", "space_group": "Pnnm", "property": "point defect", "of": {"defect": "Zr on Y's site", "site": ["Y", "4g", 0.213, 0.4366, 0]}, "method": {"name": "HSE06 supercell at one k-point, with the atoms held where r²SCAN left them after a search in PBEsol, and corrected for its size", "program": "VASP 6.6.1, with our DFT code for the band gap and the permittivities, and pydefect 0.10.1 for the correction"}, "notes": ["Charges from +1 to −1 were calculated, in a supercell of 72 atoms whose images lie 10.1 Å apart. There, at one mean-value k-point, away from Γ, VASP relaxed eleven defect structures with PBEsol, and then, with r²SCAN, the best at each charge that the defect held. A relaxation stops, often at its first step in the second functional, once it is predicted to gain under 4 meV more in the first or 8 meV in the second, and that gain is counted. One that runs out of steps may have up to 50 meV left. The size correction (after Kumagai and Oba) uses a static permittivity of 14.9 to 16.5 by axis. Of two sites it is on the one that is lowest at a charge of +1, by 0.30 eV in PBEsol. Its other charges were started only there, and on another site its levels may differ.", "VASP then ran HSE06 on four of the defect's structures and on the perfect cell, with the atoms held. Those are the states that were stable in r²SCAN or might become so, with any other spin that lay lowest in PBEsol but that neither of the two could hold, and the hybrid hasn't tested any other charge. The valence-band top is the perfect cell's highest level, moved by r²SCAN's step from its k-point to the true top, and the gap of 2.1 eV is HSE06's by our DFT code.", "Where Zr has a partly filled d or f shell, its levels are less sure, since its structures and spins come from semilocal functionals, and a hybrid too can misplace such a shell.", "Only the nearest neighbours are listed, so longer bonds may be left out.", "The remaining notes are on the crystal's structure and ground state.", "The gap in r²SCAN is typically 20 to 30% too narrow, by our tests."], "structure": {"cell": {"a": 6.567, "b": 14.654, "c": 3.807}, "sites": [["Y", "4g", 0.213, 0.4366, 0], ["Y", "4g", 0.2849, 0.1552, 0], ["N", "4g", 0.1231, 0.5835, 0], ["S", "2a", 0, 0, 0], ["S", "4g", 0.2974, 0.7972, 0]], "relaxed_in": "r²SCAN", "starting_structure": "a calculated one from the Materials Project"}, "values": {"host_band_gap_eV": 2.13, "stable_charges": [1, 0], "further_charges_may_be_stable": true, "transition_levels": [{"charges": "+1/0", "above_valence_band_eV": 1.8, "below_conduction_band_eV": 0.32}]}, "ground_state": {"method": "r²SCAN", "program": "our DFT code", "energy_above_hull_meV_per_atom": 42, "magnetic_order": "none"}, "notes_on_the_results": {"notes": ["As the Fermi level rises through the gap, the defect's charge goes from +1 to 0. (+1/0) lies 1.80 eV above the valence-band top and 0.32 eV below the conduction-band bottom. No negative state was found to be stable in the gap (but no starting structure put a second electron into the first one's distortion).", "Counting from the valence-band top, the study from r²SCAN's energies, in the same gap, has (+1/0) at 1.74 eV. That study's energy at a charge of 0 isn't plain r²SCAN's, whose self-interaction tends to spread a carrier. The trapped electron's energy is taken from its orbital, as calculated in the same structure without that carrier. Not all of that study's levels are settled.", "At a charge of +1, it has 2 N at 2.04 Å and 4 S at 2.72 to 2.81 Å, where Y had 2 N at 2.23 Å and 4 S at 2.79 to 2.84 Å. At a charge of 0, with one unpaired electron and 33% of the atoms' spin on one Zr, it has 2 N at 2.03 Å and 4 S at 2.82 Å, where Y had 2 N at 2.23 Å and 4 S at 2.79 to 2.84 Å.", "With self-interaction taken out, the study in r²SCAN traps an electron 0.38 eV from the conduction-band bottom, at a charge of 0. Methods can differ by half an eV or more on such a carrier, even on one structure.", "The remaining notes are on the crystal's structure and ground state.", "The crystal lies 42 meV per atom above another structure of this formula, one from the Materials Project in space group C2/m."], "on_the_method": {"known_error": "Twenty donors' levels were 0.13 eV from measured ones on average, but the eight deeper than 0.1 eV were 0.3 off and the worst 1.2."}}, "run_times": {"this_property": ["Our DFT code, r²SCAN single point (18 atoms, 24 k-points): 20 s on 4 vCPUs (Intel Xeon).", "Our DFT code, HSE06 single point with band energies (18 atoms, 40 k-points, bands at 3 k-points): 3.3 min on 16 vCPUs (Intel Xeon).", "Our DFT code, r²SCAN single point with band energies (18 atoms, 64 k-points, bands at 4 k-points): 29 s on 4 vCPUs (Intel Xeon).", "Our DFT code, r²SCAN DFPT Γ-point phonons, permittivity and Born charges with their ground state (18 atoms, 40 k-points, further k-points of its own for the field's response): 53 s on 16 vCPUs (Intel Xeon).", "pydefect, finite-size charge corrections, 19 runs: 2 to 5 s each on 4 vCPUs, summing to 50 s.", "Its runs, timed or not, include those on the perfect crystal, and the semilocal search for the defect's structures."]}}